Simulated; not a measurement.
{"formula": "Ba2BiInO6", "space_group": "Fm-3m", "property": "electric field gradients and quadrupole couplings", "method": {"name": "r²SCAN", "program": "dft", "known_error": "In our tests on 74 crystals, 83 quadrupole couplings of various elements lay typically 10% from the measured ones, and within 25% four times in five, though small ones can be far off."}, "notes": ["The gradients are for atoms at rest. Vzz is the tensor's principal value of largest size. A coupling is the size of eQVzz/h, for the isotope's tabulated quadrupole moment Q (Stone, IAEA, INDC(NDS)-0833, 2021).", "Spin–orbit coupling is left out, which can move the gradients at and beside Bi and In. In our tests it moved some heavy elements' by next to nothing, and Bi's in Bi₂Se₃ by over half.", "The remaining notes are on the crystal's structure and ground state.", "The ground state's two gaps alone don't show whether spin–orbit coupling has inverted the bands.", "The gap of an oxide of Zn, Cd, In or tetravalent Sn in r²SCAN is often half the real one."], "values": {"sites": {"Ba": {"Vzz_1e21_V_per_m2": 0.0}, "Bi": {"Vzz_1e21_V_per_m2": 0.0}, "In": {"Vzz_1e21_V_per_m2": 0.0}, "O": {"Vzz_1e21_V_per_m2": 11.8, "asymmetry": 0.0, "Vzz_axis": "along ⟨100⟩ (along its bonds to Bi and In)", "isotope": "17O", "quadrupole_coupling_size_MHz": 7.31, "highest_NQR_line_MHz": 2.19}}}, "structure": {"cell": {"a": 8.463}, "sites": [["Ba", "8c", 0.25, 0.25, 0.25], ["Bi", "4a", 0, 0, 0], ["In", "4b", 0.5, 0.5, 0.5], ["O", "24e", 0.247, 0, 0]], "relaxed_in": "r²SCAN", "starting_structure": "a calculated one from the Materials Cloud three-dimensional crystals database, as copied in the data set Massive Atomic Diversity"}, "ground_state": {"method": "r²SCAN", "program": "dft", "energy_above_hull_meV_per_atom": 0, "magnetic_order": "none"}, "notes_on_the_results": {"notes": ["By Löwdin's projections, O's p orbital along the axis of Vzz holds 1.47 electrons, and the two across it 1.78 each on average. These counts move charge from anions to cations, so they compare only between sites with like neighbours, and to about 0.03 electron. They can explain a change of tens of percent in a gradient, but no smaller one."]}, "run_times": {"this_property": ["r²SCAN single point with electric field gradients, 2 runs (10 atoms): 7 s (11×11×11 k-mesh) and 12 s (14×14×14 k-mesh) on 4 vCPUs (AMD EPYC).", "r²SCAN single point (10 atoms, 9×9×9 k-mesh): 7 s on 4 vCPUs (AMD EPYC).", "Together these used 1.7 vCPU-minutes."]}}